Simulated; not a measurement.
{"formula": "CaPuF6", "space_group": "R-3m", "property": "orbital make-up of the electronic states", "method": {"name": "r²SCAN+U (U = 1 eV on Pu), with Löwdin's projections of the states", "program": "dft", "known_error": "We haven't tested it with a U on an f shell, and without a U another choice of orbitals often changes a share by 10 to 60% of itself, and typically moves a centre by 0.1 eV, or by 0.3 for an early metal's d and 0.7 for a metal's p."}, "notes": ["The DFT code projects the states on free atoms' orbitals, made orthogonal by Löwdin's method, and our own script averages over energy, so counts and shares are approximate.", "A shell's centre is the mean energy of the middle 80% of its filled states, over all its element's atoms, and its marks are the means around their 10% and 90% points. Its count includes its share of the bonds, so a formally empty shell has one too.", "What a shell has below the lowest energy that is counted, as in the 2s bands of N, O and F, is left out, so its count can be short.", "Energies are from the valence-band top, and states are counted down to −12 eV. A shell may have gaps between its marks, so its centre is a mean and needn't be a level. Weight in a distant band can pull a mark far out, and the centre too.", "The U lowers the filled states of the shell that it acts on and raises the empty ones, so these figures depend on its size.", "In reality the 5f states of Pu are much changed by spin–orbit coupling and by correlation, which are left out, so their figures are only a rough guide.", "The shares of the highest filled and the lowest empty state are means over any states that are degenerate with them. Those within 0.3 eV can differ, since a flatter band nearby can outweigh that state.", "The rest of the states lies in shells that aren't named, such as most elements' outer s, or in no orbital, as between the atoms. Most metals' empty p shells aren't projected on, so their neighbours' counts and shares take in part of that weight.", "The empty d shell of Ca is projected on for the shares, and not for the counts.", "The d shells of Ca and Pu are wide enough to take in part of the neighbours' states, so their weight in the filled states can be too high.", "The remaining notes are on the crystal's structure and ground state.", "r²SCAN+U can choose the wrong magnetic order, or give one to a crystal that really has none."], "caution": "The crystal's structure or ground state is in some doubt; see the notes after the results.", "values": {"filled_shells": {"Pu 6d": {"electrons_per_atom": 1.1, "centre_eV": -3.55, "lower_mark_eV": -4.3, "upper_mark_eV": -3.1}, "Pu 5f": {"electrons_per_atom": 4.6, "centre_eV": -1.19, "lower_mark_eV": -3.3, "upper_mark_eV": -0.1}, "F 2p": {"electrons_per_atom": 5.6, "centre_eV": -2.95, "lower_mark_eV": -4.1, "upper_mark_eV": -2.2}}, "shares_within_0.3_eV_of_the_valence_band_top_percent": {"Pu 5f": 78, "F 2p": 19, "the rest": 2}, "shares_within_0.3_eV_of_the_conduction_band_bottom_percent": {"Pu 5f": 92, "F 2p": 5, "the rest": 2}, "shares_of_the_highest_filled_state_percent": {"Pu 5f": 77, "F 2p": 20, "the rest": 3}, "shares_of_the_lowest_empty_state_percent": {"Pu 5f": 93, "F 2p": 5, "the rest": 2}, "other_spins_edge_below_the_valence_band_top_eV": 2.11, "other_spins_edge_above_the_conduction_band_bottom_eV": 0.98, "top_and_bottom_have_opposite_spins": false}, "structure": {"cell": {"a": 6.143, "c": 15.778}, "sites": [["Ca", "3a", 0, 0, 0], ["Pu", "3b", 0, 0, 0.5], ["F", "18h", 0.162, 0.838, 0.5829]], "relaxed_in": "r²SCAN+U (U = 1 eV on Pu)", "starting_structure": "a calculated one from the Open Quantum Materials Database"}, "ground_state": {"method": "r²SCAN+U", "program": "dft", "energy_above_hull_meV_per_atom": 70, "magnetic_order": "ferromagnetic", "kind_of_order_is_decided_in_this_method": false}, "notes_on_the_results": {"notes": ["The remaining notes are on the crystal's structure and ground state.", "The crystal's relaxation began in space group Fm-3m with 8 atoms in the primitive cell, and didn't keep that symmetry.", "The ground state's moments on plutonium are the spins alone, without the orbital moments that spin–orbit coupling brings. The real moments on plutonium, and their order, may be quite different, or they may vanish.", "The magnetic order is undecided, since the lowest states are too close to rank with confidence.", "The gap depends on the order: in r²SCAN+U and on the same k-points, another state, with opposed spins and no net moment, has a gap that is 0.06 eV wider.", "The electrons with a U may settle in several states, and this is the lowest that a search found in this cell. An order of f orbitals can distort a crystal far more here than it really does."]}, "run_times": {"this_property": ["r²SCAN+U single point with density of states, 2 runs (8 atoms, 5×5×5 k-mesh, 11×11×11 k-mesh for the density of states, spin-polarised): 25 to 29 s each on 16 vCPUs (Intel Xeon).", "Of these, the runs added for the analysis of the shells (methods run: r²SCAN+U) used 7.7 vCPU-minutes.", "Of these, the runs added for the analysis of the band edges (methods run: r²SCAN+U) used 6.7 vCPU-minutes.", "A calculation may also rest on runs that weren't added for it."]}}